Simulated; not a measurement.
{"formula": "PrGaO3", "space_group": "Pnma", "property": "infrared spectrum", "method": {"name": "r²SCAN, from the harmonic vibrations at Γ and the Born charges", "program": "our DFT code", "known_error": "In our tests of r²SCAN on 200 measured infrared and Raman lines of 41 crystals, half of the frequencies were within 1.6% and nine in ten within 7%, soft ones worst, but no intensity was compared with a measurement; none of those tests used our PAW files with 4f in the core."}, "notes": ["By symmetry, the optical modes are 7Ag + 5B1g + 7B2g + 5B3g, seen in Raman spectra alone; 9B1u + 7B2u + 9B3u, seen in infrared spectra alone; and 8Au, seen in neither.", "Only a few kinds of bond are examined in naming a mode's motion, so it may also stretch others.", "The lines are at their harmonic, transverse frequencies. Stability away from Γ wasn't calculated. Intensities are areas, averaged over directions and for a mole of the formula as it's written. A relative one has the largest as 100, and is null where symmetry forbids the line. Brackets give the direction of the field that is absorbed. Only the main shares of the kinetic energy are given.", "The remaining notes are on the crystal's structure and ground state.", "Pr is calculated as trivalent, with its 4f electrons held in the core, so their moment and levels are left out. Its PAW file is pslibrary's, regenerated with an added f projector that was set by agreement with VASP.", "Pr's filled 4f level can really lie above the anions' bands, and narrow the gap greatly.", "The gap in r²SCAN is usually too narrow, unless a real 4f level lies inside it."], "caution": "Some of these results are doubtful; see the notes after them.", "structure": {"cell": {"a": 5.505, "b": 7.757, "c": 5.477}, "sites": [["Pr", "4c", 0.0358, 0.25, 0.4913], ["Ga", "4a", 0, 0, 0], ["O", "4c", 0.4863, 0.25, 0.5746], ["O", "8d", 0.2178, 0.5403, 0.7187]], "relaxed_in": "r²SCAN", "starting_structure": "a calculated one from the Materials Project"}, "values": {"infrared_active_lines": 25, "strongest_line_cm-1": 272, "its_intensity_km_per_mol": 540, "total_intensity_km_per_mol": 4231, "highest_polar_longitudinal_frequency_cm-1": 653, "lines": [{"frequency_cm-1": 88, "symmetry": "Ag", "relative_intensity": null, "raman_active": true, "kinetic_energy": "Pr 88%"}, {"frequency_cm-1": 93, "symmetry": "Au", "relative_intensity": null, "raman_active": false, "kinetic_energy": "Pr 90%"}, {"frequency_cm-1": 111, "symmetry": "B2g", "relative_intensity": null, "raman_active": true, "kinetic_energy": "Pr 97%"}, {"frequency_cm-1": 118, "symmetry": "B1u (∥ c)", "relative_intensity": 0, "raman_active": false, "kinetic_energy": "Pr 80%, Ga 18%"}, {"frequency_cm-1": 123, "symmetry": "B3u (∥ a)", "relative_intensity": 2, "raman_active": false, "kinetic_energy": "Pr 76%, Ga 21%"}, {"frequency_cm-1": 148, "symmetry": "B3g", "relative_intensity": null, "raman_active": true, "kinetic_energy": "Pr 99%"}, {"frequency_cm-1": 150, "symmetry": "Ag", "relative_intensity": null, "raman_active": true, "kinetic_energy": "Pr 87%"}, {"frequency_cm-1": 152, "symmetry": "B2g", "relative_intensity": null, "raman_active": true, "kinetic_energy": "Pr 99%"}, {"frequency_cm-1": 167, "symmetry": "B2u (∥ b)", "relative_intensity": 4, "raman_active": false, "kinetic_energy": "Ga 75%"}, {"frequency_cm-1": 167, "symmetry": "B1g", "relative_intensity": null, "raman_active": true, "kinetic_energy": "Pr 56%, O 44%"}, {"frequency_cm-1": 171, "symmetry": "Au", "relative_intensity": null, "raman_active": false, "kinetic_energy": "Ga 77%, O 16%"}, {"frequency_cm-1": 173, "symmetry": "B3u (∥ a)", "relative_intensity": 35, "raman_active": false, "kinetic_energy": "Pr 44%, Ga 38%, O 18%"}, {"frequency_cm-1": 178, "symmetry": "B1u (∥ c)", "relative_intensity": 30, "raman_active": false, "kinetic_energy": "Pr 43%, Ga 40%, O 18%"}, {"frequency_cm-1": 179, "symmetry": "B2u (∥ b)", "relative_intensity": 29, "raman_active": false, "kinetic_energy": "Ga 43%, Pr 28%, O 28%"}, {"frequency_cm-1": 182, "symmetry": "B1g", "relative_intensity": null, "raman_active": true, "kinetic_energy": "O 64%, Pr 36%"}, {"frequency_cm-1": 196, "symmetry": "Au", "relative_intensity": null, "raman_active": false, "kinetic_energy": "Ga 96%"}, {"frequency_cm-1": 205, "symmetry": "B2g", "relative_intensity": null, "raman_active": true, "kinetic_energy": "O 99%"}, {"frequency_cm-1": 217, "symmetry": "Ag", "relative_intensity": null, "raman_active": true, "kinetic_energy": "O 78%, Pr 22%"}, {"frequency_cm-1": 239, "symmetry": "B3u (∥ a)", "relative_intensity": 13, "raman_active": false, "kinetic_energy": "Ga 75%, O 24%"}, {"frequency_cm-1": 254, "symmetry": "B1u (∥ c)", "relative_intensity": 16, "raman_active": false, "kinetic_energy": "Ga 64%, O 27%"}, {"frequency_cm-1": 272, "symmetry": "B2u (∥ b)", "relative_intensity": 100, "raman_active": false, "kinetic_energy": "Ga 57%, O 43%"}, {"frequency_cm-1": 274, "symmetry": "Au", "relative_intensity": null, "raman_active": false, "kinetic_energy": "O 57%, Ga 43%"}, {"frequency_cm-1": 275, "symmetry": "B3u (∥ a)", "relative_intensity": 86, "raman_active": false, "kinetic_energy": "O 74%, Ga 24%"}, {"frequency_cm-1": 278, "symmetry": "B1u (∥ c)", "relative_intensity": 92, "raman_active": false, "kinetic_energy": "O 60%, Ga 37%"}, {"frequency_cm-1": 286, "symmetry": "Ag", "relative_intensity": null, "raman_active": true, "kinetic_energy": "O 100%"}, {"frequency_cm-1": 294, "symmetry": "B3u (∥ a)", "relative_intensity": 68, "raman_active": false, "kinetic_energy": "Ga 55%, O 36%"}, {"frequency_cm-1": 294, "symmetry": "B2u (∥ b)", "relative_intensity": 26, "raman_active": false, "kinetic_energy": "Ga 75%, O 24%"}, {"frequency_cm-1": 298, "symmetry": "Au", "relative_intensity": null, "raman_active": false, "kinetic_energy": "Ga 65%, O 34%"}, {"frequency_cm-1": 300, "symmetry": "B1u (∥ c)", "relative_intensity": 36, "raman_active": false, "kinetic_energy": "Ga 72%, O 25%"}, {"frequency_cm-1": 310, "symmetry": "B3u (∥ a)", "relative_intensity": 23, "raman_active": false, "kinetic_energy": "O 53%, Ga 34%"}, {"frequency_cm-1": 322, "symmetry": "Ag", "relative_intensity": null, "raman_active": true, "kinetic_energy": "O 98%"}, {"frequency_cm-1": 337, "symmetry": "B3g", "relative_intensity": null, "raman_active": true, "kinetic_energy": "O 99%"}, {"frequency_cm-1": 338, "symmetry": "B2u (∥ b)", "relative_intensity": 71, "raman_active": false, "kinetic_energy": "O 82%, Ga 17%"}, {"frequency_cm-1": 352, "symmetry": "Au", "relative_intensity": null, "raman_active": false, "kinetic_energy": "O 90%"}, {"frequency_cm-1": 352, "symmetry": "B1u (∥ c)", "relative_intensity": 0, "raman_active": false, "kinetic_energy": "O 68%, Ga 28%"}, {"frequency_cm-1": 354, "symmetry": "B1g", "relative_intensity": null, "raman_active": true, "kinetic_energy": "O 95%"}, {"frequency_cm-1": 371, "symmetry": "B1u (∥ c)", "relative_intensity": 86, "raman_active": false, "kinetic_energy": "O 90%"}, {"frequency_cm-1": 372, "symmetry": "B2g", "relative_intensity": null, "raman_active": true, "kinetic_energy": "O 98%"}, {"frequency_cm-1": 400, "symmetry": "B1g", "relative_intensity": null, "raman_active": true, "kinetic_energy": "O 100%", "motion": "stretches Ga–O"}, {"frequency_cm-1": 400, "symmetry": "B3g", "relative_intensity": null, "raman_active": true, "kinetic_energy": "O 100%", "motion": "stretches Ga–O"}, {"frequency_cm-1": 407, "symmetry": "Ag", "relative_intensity": null, "raman_active": true, "kinetic_energy": "O 100%", "motion": "stretches Ga–O"}, {"frequency_cm-1": 429, "symmetry": "B3u (∥ a)", "relative_intensity": 5, "raman_active": false, "kinetic_energy": "O 88%"}, {"frequency_cm-1": 439, "symmetry": "B2g", "relative_intensity": null, "raman_active": true, "kinetic_energy": "O 99%"}, {"frequency_cm-1": 441, "symmetry": "B1u (∥ c)", "relative_intensity": 0, "raman_active": false, "kinetic_energy": "O 94%"}, {"frequency_cm-1": 454, "symmetry": "B3g", "relative_intensity": null, "raman_active": true, "kinetic_energy": "O 100%"}, {"frequency_cm-1": 468, "symmetry": "Ag", "relative_intensity": null, "raman_active": true, "kinetic_energy": "O 100%"}, {"frequency_cm-1": 517, "symmetry": "B2g", "relative_intensity": null, "raman_active": true, "kinetic_energy": "O 100%"}, {"frequency_cm-1": 526, "symmetry": "B3u (∥ a)", "relative_intensity": 6, "raman_active": false, "kinetic_energy": "O 87%"}, {"frequency_cm-1": 544, "symmetry": "Au", "relative_intensity": null, "raman_active": false, "kinetic_energy": "O 96%", "motion": "stretches Ga–O"}, {"frequency_cm-1": 556, "symmetry": "B2u (∥ b)", "relative_intensity": 2, "raman_active": false, "kinetic_energy": "O 97%", "motion": "stretches Ga–O"}, {"frequency_cm-1": 566, "symmetry": "B3u (∥ a)", "relative_intensity": 20, "raman_active": false, "kinetic_energy": "O 97%", "motion": "stretches Ga–O"}, {"frequency_cm-1": 576, "symmetry": "B2u (∥ b)", "relative_intensity": 18, "raman_active": false, "kinetic_energy": "O 98%", "motion": "stretches Ga–O"}, {"frequency_cm-1": 580, "symmetry": "Au", "relative_intensity": null, "raman_active": false, "kinetic_energy": "O 97%", "motion": "stretches Ga–O"}, {"frequency_cm-1": 601, "symmetry": "B1u (∥ c)", "relative_intensity": 13, "raman_active": false, "kinetic_energy": "O 98%", "motion": "stretches Ga–O"}, {"frequency_cm-1": 620, "symmetry": "B1g", "relative_intensity": null, "raman_active": true, "kinetic_energy": "O 97%", "motion": "stretches Ga–O"}, {"frequency_cm-1": 677, "symmetry": "B2g", "relative_intensity": null, "raman_active": true, "kinetic_energy": "O 100%", "motion": "stretches Ga–O"}, {"frequency_cm-1": 701, "symmetry": "B3g", "relative_intensity": null, "raman_active": true, "kinetic_energy": "O 100%", "motion": "stretches Ga–O"}]}, "ground_state": {"method": "r²SCAN", "program": "our DFT code", "energy_above_hull_meV_per_atom": 0, "magnetic_order_without_4f_moments": "none"}, "notes_on_the_results": {"notes": ["The second strongest line, at 278 cm⁻¹, is 92% as strong as the strongest, so a small error could make them change places.", "The Born charges, as means over directions and each element's atoms, are 4.11 for Pr, 3.34 for Ga and −2.48 for O.", "The remaining notes are on the crystal's structure and ground state.", "Only estimates put some other structures of this formula higher, so one may still be lower. They rest partly on a stored DFT result in VASP's r²SCAN, shifted by a fit to the scale of our DFT code's r²SCAN, and partly on structures that a learned potential relaxed, and DFT didn't."]}, "run_times": {"this_property": ["Our DFT code, r²SCAN DFPT Γ-point phonons, permittivity and Born charges with their ground state (20 atoms, 36 k-points, 144-point k-mesh for the field's response in a reduced basis): 5.3 min on 16 vCPUs (Intel Xeon)."]}}